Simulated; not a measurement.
{"formula": "CdSn2O2BrCl", "space_group": "Cm", "property": "effective masses", "method": {"name": "r²SCAN+rVV10 without spin–orbit coupling or phonons, as the bare bands' conductivity masses, averaged over each edge's carriers at 300 K", "program": "The DFT code and BoltzTraP2 26.3.1", "known_error": "In our tests against HSE06 with spin–orbit coupling, r²SCAN's mean masses were 8% off for the electrons of 12 semiconductors and 13% off for the holes of nine, which were mostly too light."}, "notes": ["The layers lie in the ab plane.", "A carrier's mass is the harmonic mean over directions.", "The distance to the next band is the least at one k-point, among the states within 0.1 eV of the edge.", "Spin–orbit coupling on its heavy atoms can change the masses markedly.", "Coordinates of k are in the reciprocal axes of the conventional cell.", "The remaining notes are on the crystal's structure and ground state.", "The gap of an oxide of Zn, Cd, In or tetravalent Sn in r²SCAN+rVV10 is often half the real one."], "values": {"electron_mass_mₑ": 0.51, "electron_masses_by_direction_mₑ": {"at 6° from a": 0.36, "along b": 0.47, "at 6° from the normal to the ab plane": 1.0}, "electron_mass_within_layers_mₑ": 0.41, "electron_density_of_states_mass_mₑ": 0.81, "effective_density_of_conduction_states_at_300_K_per_cm3": 1.8e+19, "conduction_bottom_at": "near k = (0.9, 0, −0.57)", "distance_to_the_next_conduction_band_eV": 0.36, "hole_mass_mₑ": 1.4, "hole_masses_by_direction_mₑ": {"normal to the bc plane": 0.74, "along c": 2.1, "along b": 2.6}, "hole_mass_within_layers_mₑ": 1.4, "hole_density_of_states_mass_mₑ": 2.9, "effective_density_of_valence_states_at_300_K_per_cm3": 1.2e+20, "valence_top_at": "near k = (0.99, 0.27, −0.49)", "distance_to_the_next_valence_band_eV": 0.69}, "structure": {"cell": {"a": 12.541, "b": 3.683, "c": 8.18, "beta": 126.27}, "sites": [["Cd", "2a", 0, 0, 0], ["Sn", "2a", 0.1789, 0, 0.7738], ["Sn", "2a", 0.818, 0, 0.2153], ["O", "2a", 0.1997, 0, 0.0573], ["O", "2a", 0.7975, 0, 0.9346], ["Br", "2a", 0.4114, 0, 0.6929], ["Cl", "2a", 0.5767, 0, 0.277]], "relaxed_in": "r²SCAN+rVV10", "starting_structure": "a calculated one from the Open Quantum Materials Database"}, "ground_state": {"method": "r²SCAN+rVV10", "program": "dft", "energy_above_hull_meV_per_atom": 60, "magnetic_order": "none"}, "run_times": {"this_property": ["r²SCAN+rVV10 single point with band energies, 2 runs (7 atoms, 60 k-points): 9 s (bands at 2 k-points) and 19 s (bands at 104 k-points) on 4 vCPUs (Intel Xeon).", "r²SCAN+rVV10 single point with band energies, 4 runs (7 atoms, 60 k-points): from 8 s (bands at 280 k-points) to 15 s (bands at 320 k-points) on 16 vCPUs, summing to 48 s.", "BoltzTraP2, band interpolation and Boltzmann transport (7 atoms, 3 bands, 598 irreducible k-points): 6 s on 4 vCPUs (AMD EPYC).", "Together these used 15 vCPU-minutes."]}}